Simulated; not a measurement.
{"formula": "CuAlS2", "space_group": "I-42d", "property": "surface energy and band edges", "of": {"face": "(1 0 2)", "termination": "CuAlS2, with CuAlS2 at 1.86 Å beneath it as cut"}, "method": {"name": "r²SCAN on a slab, with HSE06 for the band edges that are marked so", "program": "dft", "known_error": "In our tests on ten faces, ionisation energies were on average 0.4 eV off in HSE06 and 0.8 in r²SCAN, and up to 1.1 and 1.7 too low (MgO), and seven faces' affinities 0.3 and 0.4 eV off on average, and up to 0.9 and 1.2; the surface energy is untested."}, "notes": ["The band edges are the crystal's own, and leave out the face's states in the gap.", "The cut breaks 5.1 Al–S (2.26 Å) and 5.1 Cu–S (2.31 Å) bonds per nm², for the two new faces together.", "The slab is bare and stoichiometric. A learned potential (PET-OMat) chose its cut and starting positions, from which r²SCAN relaxed it, with its middle held. A reconstruction may have been missed.", "The remaining notes are on the crystal's structure and ground state.", "r²SCAN puts Cu's and Ag's filled d levels too high, so such a compound's gap is typically 0.6 to 1.1 eV too narrow, and can close."], "values": {"surface_energy_J_per_m2": 0.71, "ionisation_energy_eV": 5.63, "electron_affinity_eV": 3.35, "ionisation_energy_hse06_eV": 6.38, "electron_affinity_hse06_eV": 3.22, "gap_at_face_eV": 1.13, "filled_surface_states_above_valence_top_eV": 0.38, "empty_surface_states_below_conduction_bottom_eV": 0.77, "tensile_surface_stress_averaged_over_directions_N_per_m": 0.3, "outer_atoms_move_out_from_slab_middle_A": {"S": {"least": -0.01, "greatest": 0.37}, "Cu": -0.5, "Al": {"least": -0.74, "greatest": -0.49}}}, "structure": {"cell": {"a": 5.294, "c": 10.478}, "sites": [["Cu", "4a", 0, 0, 0], ["Al", "4b", 0, 0, 0.5], ["S", "8d", 0.2568, 0.25, 0.125]], "relaxed_in": "r²SCAN", "starting_structure": "a measured one from the Crystallography Open Database", "slab": {"atoms": 72, "thickness_A": 16.8, "surface_cell": {"a": 5.29, "b": 14.9, "gamma": 90.0}}}, "ground_state": {"method": "r²SCAN", "program": "dft", "energy_above_hull_meV_per_atom": 0, "magnetic_order": "none"}, "run_times": {"this_property": ["The learned potential PET-OMat, first guess at the structure, which DFT may not use (8 atoms): 15 s on 4 vCPUs (AMD EPYC).", "The learned potential PET-OMat, screening and relaxations of candidate slabs, 3 runs (at most 128 atoms): from 35 s (1 face) to 4.0 min (13 faces) on 16 vCPUs, summing to 5.6 min.", "r²SCAN relaxation in a fixed cell, 6 runs (cell with vacuum): from 49 s (24 atoms, 9 k-points, 5 steps) to 4.2 min (72 atoms, 8 k-points, 5 steps) on 16 vCPUs, summing to 12 min.", "r²SCAN single point, 7 runs: from 16 s (8 atoms, 112 k-points) to 2.2 min (48 atoms, 3 k-points, cell with vacuum) on 4 vCPUs (Intel Xeon), summing to 6.0 min.", "r²SCAN single point, 6 runs (cell with vacuum): from 21 s (24 atoms, 16 k-points) to 95 s (72 atoms, 8 k-points) on 16 vCPUs (AMD EPYC), summing to 4.0 min.", "r²SCAN single point with band energies, 3 runs (cell with vacuum): from 70 s (40 atoms, 16 k-points, bands at 20 k-points) to 4.3 min (72 atoms, 8 k-points, bands at 18 k-points) on 16 vCPUs (AMD EPYC), summing to 6.7 min.", "r²SCAN single point with band energies (8 atoms, 75 k-points, bands at 1 k-point): 11 s on 4 vCPUs (Intel Xeon).", "HSE06 single point with band energies (8 atoms, 75 k-points, bands at 2 k-points): 15 s on 16 vCPUs (AMD EPYC).", "HSE06 single point, 3 runs (cell with vacuum): from 73 s (24 atoms, 4 k-points) to 12 min (48 atoms, 3 k-points) on 16 vCPUs, summing to 16 min.", "Together these used 12 vCPU-hours.", "These runs were for 3 cuts of its faces together."]}}